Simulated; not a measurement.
{"material": "amorphous SiO₂/largely crystalline HfO₂ with an oxide layer of 75% Ca and 25% Zr", "family": "dipole layers between amorphous silica and largely crystalline hafnia", "design": {"dopant": "Ca", "codopant": "Zr", "share": 25}, "added_cations_1e14_per_cm2": {"Ca": 5.44, "Zr": 1.81}, "method": "Learned potentials made this structure. NEP89 quenched the two films, and PET-MAD relaxed them, and then, with every mass set to 25 u, melted the middle of the stack at 5000 K, held it at 3200 K for 4.5 ps, cooled it to 1400 K in 9 ps and then to 100 K, and relaxed it. r²SCAN at 500 eV (PAW, Γ point, dipole correction) then relaxed it for up to 12 steps, towards 0.12 eV/Å. Atoms tagged 0 stayed where the potentials put them, and those tagged 2 moved as one body. The undoped stacks' and crystalline oxides' values were calculated beforehand in the DFT code, with the same PAW files. A threshold shift is the vacuum step of a blank, which is the same stack with a layer of HfO₂, less this stack's.", "check_against_measurements": "This method missed its check: for six elements, differences between mean shifts were 0.32 V off, where 0.25 was allowed and predicting no change gives 0.44. That supports a large change's direction, and not its size. The other quantities are unchecked. No measured shift was compared for Ca. No measured shift was compared for Zr.", "limits": "There is no silicon channel, gate metal or fixed charge, and the layer was put at the interface by hand. The potentials have no explicit long-range electrostatics. PET-MAD's energies favour large dipoles more than r²SCAN's do, so it probably exaggerates differences between layers. The slab's free faces can set its gap. The melt's height is fixed by an assumed volume for each oxide, which the added thickness mostly repeats.", "note": "This is one small glass. Its step scatters from glass to glass by 0.6 to 1.2 V, depending on the layer, so only the mean of many is a prediction. A state's shares are as the DFT code divides it among the atoms, and another division would give other shares.", "zero_of_the_shifts": "The blank only adds HfO₂ to HfO₂, which should shift nothing, yet its vacuum step lies 0.26 ± 0.05 V from that of the stack with no layer, for an unknown cause. So the zero of these shifts is unsure by about that much, and those from the blank were mostly more negative than the measured ones.", "threshold_shift_of_all_cells_V": {"mean": -0.646, "standard_error": 0.07, "cells": 127, "mean_from_the_stack_with_no_layer": -0.382}, "r2SCAN": {"vacuum_step_hafnia_less_silica_eV": -0.839, "slab_gap_eV": 4.454, "highest_filled_state_shares": {"O": 0.92, "Si": 0.01, "Hf": 0.01, "Ca": 0.02, "Zr": 0.05}, "lowest_empty_state_shares": {"O": 0.4, "Si": 0.0, "Hf": 0.58, "Ca": 0.0, "Zr": 0.01}, "threshold_shift_V": -1.085, "largest_force_left_eV_per_angstrom": 0.093, "dopants": {"Ca": {"effective_coordination_number": 4.48, "oxygen_bond_angstrom": 2.322, "share_of_its_oxygens_on_Si": 0.57, "share_of_its_oxygens_on_Hf": 0.52}, "Zr": {"effective_coordination_number": 5.35, "oxygen_bond_angstrom": 2.079, "share_of_its_oxygens_on_Si": 0.33, "share_of_its_oxygens_on_Hf": 0.58}}, "Si_O_Si_bridges": 42, "oxygens_on_one_Si": 12, "O_O_bonds": 0}, "structure_from_the_learned_potentials": {"cell_angstrom": [10.5, 10.5, 29.0], "elements": "O O O O O Si O Si O O O O Si O Si O Si O Si O O O O Si O Si Si Si O Si O O O Si O Si Si O Si Si O O Si O O Si O Si O O O O O O O Si Si O O O O Si O O O O O O Si O O Si O O O O Hf O Hf Hf Hf Hf O O O O O O O Hf O O O O O O Hf O Hf Hf O O O O O O Hf O O O O Hf O Hf O O O Hf O Hf O O O O Hf O O O O O Hf Hf Hf O O Hf Hf O O Hf O Hf Hf Hf Ca O O Ca O O Ca Ca O O O Ca Zr Zr Ca O O O", "tags": "111010001010100110011111111010010001111111010010001100111010000001000010112111222221212221211121221211112122112121212222221122122212111112112112111111111111111111", "positions_angstrom": [[5.422, 0.861, 10.813], [2.465, 7.646, 9.946], [5.265, 4.332, 12.274], [7.817, 4.798, 8.158], [10.436, 2.204, 14.908], [1.522, 1.25, 6.407], [5.402, 3.393, 7.901], [4.64, 0.647, 6.538], [8.672, 1.149, 11.841], [2.52, 8.545, 5.587], [4.243, 4.594, 9.938], [1.077, 5.396, 6.888], [4.887, 10.405, 9.565], [9.558, 6.74, 8.119], [8.636, 4.002, 7.001], [9.449, 0.975, 9.369], [1.912, 6.652, 11.042], [3.071, 0.876, 6.293], [10.462, 2.067, 8.76], [3.175, 6.096, 11.944], [8.972, 8.689, 12.836], [7.474, 6.971, 9.413], [4.068, 0.505, 13.116], [9.261, 4.861, 12.228], [8.219, 9.411, 10.298], [0.06, 8.743, 12.483], [7.379, 8.517, 13.03], [1.106, 8.886, 6.304], [9.218, 5.966, 13.356], [4.436, 5.568, 5.906], [0.708, 10.421, 5.844], [0.706, 2.808, 9.988], [4.964, 9.688, 5.904], [10.241, 6.297, 6.699], [1.336, 2.779, 5.801], [1.105, 2.91, 15.802], [3.924, 4.683, 11.54], [0.676, 3.043, 17.4], [5.522, 0.592, 12.541], [9.226, 0.113, 10.76], [1.393, 5.308, 10.282], [9.026, 5.178, 10.541], [2.011, 4.146, 6.434], [0.112, 9.893, 11.312], [1.316, 8.785, 7.931], [4.153, 4.334, 8.385], [2.707, 3.53, 11.736], [5.995, 3.208, 6.376], [0.04, 7.7, 5.921], [4.352, 5.691, 7.526], [0.217, 4.082, 12.26], [0.803, 8.891, 13.886], [7.597, 3.036, 6.271], [9.241, 5.176, 6.032], [3.28, 10.064, 9.631], [1.237, 3.875, 11.044], [7.07, 8.263, 10.276], [9.753, 3.099, 7.742], [6.835, 7.626, 11.782], [5.626, 4.54, 5.512], [3.855, 8.33, 7.826], [4.02, 8.399, 6.196], [4.667, 7.1, 5.46], [5.421, 1.825, 5.772], [1.115, 1.322, 7.952], [5.747, 9.026, 9.699], [2.792, 3.655, 7.787], [5.012, 0.698, 8.122], [2.661, 8.774, 8.848], [3.067, 4.83, 5.392], [6.372, 1.865, 13.106], [8.626, 5.834, 9.087], [9.252, 8.346, 19.337], [9.216, 3.094, 19.338], [2.129, 2.007, 23.607], [3.91, 7.815, 18.093], [3.87, 9.319, 19.456], [7.23, 0.009, 17.66], [7.378, 8.405, 23.18], [2.127, 5.819, 22.085], [0.378, 8.406, 23.183], [0.379, 3.155, 23.182], [7.379, 6.932, 21.792], [3.953, 2.683, 17.958], [0.378, 9.657, 21.598], [2.119, 0.334, 19.928], [0.379, 1.684, 21.792], [5.629, 7.26, 23.606], [0.379, 4.407, 21.6], [5.642, 6.718, 18.143], [9.126, 9.699, 23.553], [3.872, 0.163, 17.985], [0.297, 5.75, 17.988], [4.595, 3.888, 14.971], [9.127, 2.007, 23.606], [9.139, 5.58, 19.97], [3.879, 8.405, 23.183], [7.377, 1.682, 21.792], [7.951, 9.04, 16.098], [5.628, 5.819, 22.084], [5.536, 5.501, 19.832], [2.032, 2.992, 19.601], [5.594, 2.95, 19.9], [1.795, 8.378, 19.287], [2.128, 7.258, 23.608], [9.045, 0.283, 19.965], [5.627, 0.57, 22.082], [9.128, 7.258, 23.608], [5.689, 0.27, 19.934], [7.819, 2.959, 15.3], [3.876, 4.405, 21.601], [2.156, 6.743, 18.19], [7.378, 9.656, 21.596], [3.668, 5.297, 15.89], [3.876, 9.655, 21.599], [2.163, 5.556, 19.932], [2.126, 9.7, 23.556], [2.127, 0.57, 22.083], [0.378, 6.933, 21.793], [9.128, 0.57, 22.081], [5.628, 2.009, 23.607], [5.627, 4.451, 23.558], [7.265, 7.974, 17.76], [1.806, 4.214, 15.184], [7.378, 3.154, 23.183], [3.878, 1.683, 21.793], [8.172, 3.726, 12.624], [3.878, 6.931, 21.796], [7.376, 4.406, 21.599], [2.125, 4.45, 23.559], [7.402, 4.04, 19.463], [9.128, 5.819, 22.083], [7.384, 9.45, 19.435], [7.446, 5.47, 18.005], [5.706, 8.285, 19.676], [2.238, 1.517, 18.136], [3.868, 4.044, 19.547], [9.128, 4.448, 23.556], [0.539, 0.254, 17.754], [0.277, 9.767, 19.497], [5.628, 9.7, 23.556], [0.342, 4.198, 19.422], [9.014, 6.724, 18.195], [3.878, 3.154, 23.184], [8.941, 1.857, 17.256], [2.195, 6.747, 16.163], [6.552, 9.886, 12.835], [0.365, 6.669, 14.787], [5.364, 6.282, 16.16], [3.674, 5.256, 17.898], [3.427, 2.423, 13.919], [6.596, 4.6, 14.335], [2.21, 1.667, 15.937], [0.722, 7.342, 11.878], [7.124, 8.099, 14.572], [6.756, 2.926, 11.137], [5.603, 1.551, 18.343], [8.445, 1.872, 13.921], [0.672, 10.428, 15.426], [7.061, 2.776, 17.906], [8.762, 0.156, 15.248], [9.519, 7.853, 16.427]]}, "structure_after_r2SCAN": {"cell_angstrom": [10.5, 10.5, 29.0], "elements": "O O O O O Si O Si O O O O Si O Si O Si O Si O O O O Si O Si Si Si O Si O O O Si O Si Si O Si Si O O Si O O Si O Si O O O O O O O Si Si O O O O Si O O O O O O Si O O Si O O O O Hf O Hf Hf Hf Hf O O O O O O O Hf O O O O O O Hf O Hf Hf O O O O O O Hf O O O O Hf O Hf O O O Hf O Hf O O O O Hf O O O O O Hf Hf Hf O O Hf Hf O O Hf O Hf Hf Hf Ca O O Ca O O Ca Ca O O O Ca Zr Zr Ca O O O", "tags": "111010001010100110011111111010010001111111010010001100111010000001000010112111222221212221211121221211112122112121212222221122122212111112112112111111111111111111", "positions_angstrom": [[5.278, 0.874, 10.759], [2.464, 7.654, 9.953], [5.167, 4.449, 12.272], [7.817, 4.798, 8.158], [10.109, 2.151, 14.453], [1.522, 1.25, 6.407], [5.402, 3.393, 7.901], [4.64, 0.647, 6.538], [8.414, 1.115, 11.697], [2.52, 8.545, 5.587], [4.203, 4.552, 9.95], [1.077, 5.396, 6.888], [4.818, 10.402, 9.527], [9.558, 6.74, 8.119], [8.636, 4.002, 7.001], [9.406, 0.981, 9.291], [1.799, 6.672, 10.997], [3.071, 0.876, 6.293], [10.462, 2.067, 8.76], [3.029, 6.117, 11.945], [8.782, 8.641, 12.722], [7.426, 6.955, 9.309], [3.868, 0.419, 13.024], [9.087, 4.824, 12.164], [8.138, 9.386, 10.138], [-0.126, 8.739, 12.361], [7.176, 8.485, 12.878], [1.106, 8.886, 6.304], [8.885, 5.917, 13.279], [4.436, 5.568, 5.906], [0.708, 10.421, 5.844], [0.653, 2.792, 10.02], [4.964, 9.688, 5.904], [10.241, 6.297, 6.699], [1.336, 2.779, 5.801], [0.645, 2.872, 15.481], [3.81, 4.722, 11.548], [0.098, 3.06, 17.032], [5.318, 0.565, 12.456], [9.073, 0.123, 10.647], [1.326, 5.314, 10.226], [9.003, 5.218, 10.518], [2.011, 4.146, 6.434], [-0.05, 9.928, 11.25], [1.316, 8.785, 7.931], [4.153, 4.334, 8.385], [2.604, 3.562, 11.736], [5.995, 3.208, 6.376], [0.04, 7.7, 5.921], [4.352, 5.691, 7.526], [0.092, 4.152, 12.232], [0.568, 8.871, 13.782], [7.597, 3.036, 6.271], [9.241, 5.176, 6.032], [3.213, 10.095, 9.594], [1.134, 3.914, 11.044], [6.986, 8.245, 10.142], [9.753, 3.099, 7.742], [6.676, 7.606, 11.621], [5.626, 4.54, 5.512], [3.855, 8.33, 7.826], [4.02, 8.399, 6.196], [4.667, 7.1, 5.46], [5.421, 1.825, 5.772], [1.115, 1.322, 7.952], [5.66, 9.024, 9.618], [2.792, 3.655, 7.787], [5.012, 0.698, 8.122], [2.661, 8.774, 8.848], [3.067, 4.83, 5.392], [6.085, 1.886, 13.005], [8.626, 5.834, 9.087], [8.594, 8.366, 19.14], [8.586, 3.159, 19.024], [1.473, 2.021, 23.302], [3.285, 7.851, 17.808], [3.22, 9.349, 19.157], [6.572, 0.051, 17.376], [6.723, 8.419, 22.875], [1.472, 5.833, 21.78], [-0.277, 8.42, 22.878], [-0.277, 3.168, 22.877], [6.723, 6.946, 21.487], [3.306, 2.712, 17.689], [-0.278, 9.67, 21.293], [1.478, 0.337, 19.641], [-0.276, 1.697, 21.487], [4.974, 7.274, 23.301], [-0.277, 4.42, 21.294], [5.025, 6.769, 17.867], [8.471, 9.713, 23.248], [3.235, 0.186, 17.701], [-0.331, 5.793, 17.654], [4.244, 3.858, 14.852], [8.472, 2.021, 23.301], [8.515, 5.62, 19.672], [3.224, 8.419, 22.878], [6.722, 1.696, 21.487], [7.4, 9.124, 15.901], [4.972, 5.832, 21.779], [4.912, 5.518, 19.538], [1.373, 3.024, 19.314], [4.955, 2.968, 19.611], [1.124, 8.401, 18.912], [1.472, 7.272, 23.303], [8.388, 0.325, 19.645], [4.972, 0.583, 21.776], [8.473, 7.272, 23.302], [5.034, 0.289, 19.64], [7.612, 3.074, 15.14], [3.221, 4.418, 21.296], [1.567, 6.748, 17.869], [6.722, 9.67, 21.291], [3.192, 5.313, 15.567], [3.221, 9.669, 21.294], [1.535, 5.576, 19.608], [1.47, 9.714, 23.251], [1.472, 0.584, 21.778], [-0.277, 6.947, 21.488], [8.473, 0.584, 21.776], [4.972, 2.023, 23.302], [4.972, 4.464, 23.253], [6.678, 8.013, 17.5], [1.469, 4.117, 14.905], [6.722, 3.168, 22.878], [3.223, 1.696, 21.488], [8.004, 3.662, 12.416], [3.222, 6.945, 21.491], [6.72, 4.42, 21.294], [1.47, 4.463, 23.254], [6.741, 4.074, 19.149], [8.473, 5.833, 21.778], [6.736, 9.482, 19.163], [6.831, 5.515, 17.704], [5.067, 8.306, 19.385], [1.602, 1.537, 17.884], [3.233, 4.071, 19.244], [8.472, 4.462, 23.25], [-0.118, 0.322, 17.508], [-0.375, 9.773, 19.21], [4.973, 9.714, 23.25], [-0.285, 4.245, 19.113], [8.401, 6.772, 17.957], [3.223, 3.168, 22.878], [8.349, 1.882, 17.079], [1.671, 6.72, 15.874], [6.384, 9.879, 12.704], [-0.201, 6.809, 14.721], [4.824, 6.386, 15.865], [3.134, 5.29, 17.585], [3.118, 2.284, 13.884], [6.27, 4.693, 14.341], [1.7, 1.594, 15.722], [0.537, 7.357, 11.724], [6.824, 8.005, 14.376], [6.472, 2.971, 11.024], [4.961, 1.58, 18.055], [8.119, 1.907, 13.742], [0.134, 10.406, 15.256], [6.406, 2.82, 17.596], [8.284, 0.205, 15.077], [9.023, 8.051, 16.297]]}, "run_times": ["melt and quench of 2 cells with the learned potential PET-MAD, 64 runs (162 atoms): 1,955 to 5,903 s each on 4 vCPUs (AMD EPYC, Intel Xeon).", "r²SCAN relaxation, 127 runs (162 atoms): 81 to 926 s each on 16 vCPUs (AMD EPYC, Intel Xeon).", "HSE06 single point, 4 runs (162 atoms): 489 to 983 s each on 16 vCPUs (AMD EPYC, Intel Xeon)."]}